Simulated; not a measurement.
{"formula": "CuRh2S4", "space_group": "Fd-3m", "property": "sound speeds, the Debye temperature, and rough estimates of the thermal conductivity", "method": {"name": "Christoffel's equation for sound, starting from the crystal as relaxed in vdW-DF-cx", "program": "VASP 6.6.1", "run_in": "vdW-DF-cx", "by_quantity": ["Debye temperature, longitudinal speed of sound, transverse speed of sound: vdW-DF-cx, from the elastic constants"], "in_general": "The elastic constants, from strained cells in the ground state's own method, give the speeds and the Debye temperature. Cahill's model gives the conductivity of a glass, and Slack's formula a rough one for the crystal, with no scattering calculated and the anharmonicity guessed from Poisson's ratio. In our test on 51 measured crystals, with r²SCAN's elastic constants, Slack's was typically off by a factor of 2.6, either way. The ground state's own program gives the stresses. Our own scripts fit the elastic constants to them, and apply the published formulas."}, "values": {"longitudinal_sound_speed_of_a_polycrystal_in_km/s": 5.42, "shear_sound_speed_of_a_polycrystal_in_km/s": 2.41, "Debye_mean_of_the_sound_speeds_in_km/s": 2.72, "highest_sound_speed_in_any_direction_in_km/s": 5.58, "lowest_sound_speed_in_any_direction_in_km/s": 2.26, "acoustic_impedance_of_a_polycrystal_in_MRayl": 30.8, "Debye_temperature_from_the_elastic_constants_in_K": 317, "least_lattice_thermal_conductivity_at_300_K_by_Cahill's_model_in_W/(m_K)": 0.79, "lattice_thermal_conductivity_at_300_K_by_Slack's_formula_in_W/(m_K)": null}, "structure": {"origin_choice": 2, "cell": {"a": 9.759}, "sites": [["Cu", "8a", 0.125, 0.125, 0.125], ["Rh", "16d", 0.5, 0.5, 0.5], ["S", "32e", 0.2589, 0.2589, 0.2589]], "relaxed_in": "vdW-DF-cx", "starting_structure": "a measured one from the Crystallography Open Database"}, "notes_on_the_results": {"notes": ["Sound, from the elastic constants by VASP's vdW-DF-cx: in a polycrystal 5.42 km/s lengthwise and 2.41 in shear, from a bulk modulus of 123 GPa, a shear modulus of 33.1 GPa and a density of 5.68 g/cm³. Its acoustic impedance is 30.8 MRayl.", "The three waves' speeds in km/s are 5.58, 2.26 and 2.26 along a. Over all directions they range from 2.26 to 5.58.", "Debye temperature: 317 K, from a mean speed of 2.72 km/s, which is over the single crystal's directions and weights the slowest waves most.", "Cahill's model gives 0.79 W/(m K) at 300 K for the conductivity that its lattice would have as a glass, which is roughly the least that it could have.", "In vdW-DF-cx it is a metal, whose electrons carry and scatter heat, so Slack's estimate is left out."]}, "run_times": {"this_calculation": ["The learned potential PET-OMat, finite-difference Hessian to precondition DFT's relaxation, 2 runs (14 atoms): 11 to 12 s each on 4 vCPUs (Intel Xeon).", "VASP, vdW-DF-cx relaxation in a fixed cell for the elastic constants, 2 runs (14 atoms, 9×9×9 k-mesh): 20 min (3 steps) and 25 min (4 steps) on 16 vCPUs (Intel Xeon).", "Together these used 12 vCPU-hours."]}}